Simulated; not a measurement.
{"material": "CaPtIn2", "space_group": "Cmcm (63)", "method": "Plane-wave PAW DFT in our DFT code, on a perfect, fully ordered crystal, which may really be disordered, or stable only at another pressure or temperature. The main method, r²SCAN, relaxed it at 0 K within its space group, and searched its primitive cell for a lower electronic or magnetic state. Its Fermi surface is in r²SCAN, PBEsol, LAK (the meta-GGA of Lebeda, Aschebrock and Kümmel), HSE06 and r²SCAN with spin–orbit coupling, all from that structure and any moments, with no further search. Spin–orbit coupling is left out unless it's named. The interpolated bands were cut into sheets at a row of energies, for a thermal mean at 295 K, and Chambers's formula was summed over the electrons' semiclassical orbits on them, without magnetic breakdown. Except in any section on phonons, the scattering isn't calculated. Every state is assumed to have either the same mean free path λ or the same relaxation time, whose size then cancels from the weak-field Hall coefficient. In r²SCAN, PBEsol, LAK, HSE06 and r²SCAN with spin–orbit coupling the sheets are the program's coarser ones, since the run with the usual ones failed. The Hall tensors for assumed scattering in r²SCAN, PBEsol, LAK, HSE06 and r²SCAN with spin–orbit coupling, at 295 K, and any bands' parts of them, come instead from further runs, in which our own code summed the weak-field limit of Chambers's formula over the sheets' triangles, with no orbits. Those sheets were cut at the usual accuracy, though in PBEsol, LAK, HSE06 and r²SCAN with spin–orbit coupling without the program's optional refinement.", "definitions": "The Hall tensor R is that of E = (R B) × J, and is negative for electrons. Its mean is a third of its trace. The Hall density is 1/|eR|, from that mean, and counts the carriers only for a single round pocket. ρλ is the resistivity times an equal path, and its mean is that of the mean conductivity. The Hall mobility is the size of the mean R over the mean resistivity, so in an anisotropic metal it mixes directions. It's left out where the anisotropy is extreme, or puts it above the mobility for every choice of axes. The ballistic conductance is per area of the named plane. x lies along a, y in the plane of a and b, and z at right angles to both.", "tests": "Our tests, as shares of a Hall tensor's largest component (or of 0.5e-10 m³/C, if that is more), for assumed scattering: in the main method, finer meshes and sheets moved about 4,000 metals' tensors at 0 K by a median 0.3%, about one in 100 by over 10%, and the worst by 56%. Our own sum over the triangles stands in for the orbits where the usual sheets failed, where ρλ differs over tenfold between directions, or where the tensors at 0 and 295 K lie very far apart. In PBEsol, VASP with BoltzTraP2 repeated 131 cells of up to 8 atoms within a median 2.5% for equal paths and 5% for equal times, though a tenth were over about 20% off, and the worst 73%. The finer settings moved the mean transverse magnetoresistance at 100 T nm by a median 0.3% of itself and up to 20%, where it's over 0.001%. HSE06's k-mesh is twice as coarse as the others', and neither it nor the phonons' meshes were tested.", "lab_check": "Our Hall coefficients missed their lab check, which was fixed beforehand for equal paths. In 15 nonmagnetic compounds at room temperature, two of them silicides and none an aluminide, the main method's differed from the measured ones by a median 59%, with one sign wrong, and 5 of 14 elements' signs were wrong too. For equal times the compounds' differed by 57%, with no sign wrong. With the phonons' own scattering they differed by 39%, with no sign wrong, in the 14 that gave a value. Most of the measurements are of films or were read off figures, and three doubtful ones were left out. Other studies of three of our worst misses, which we looked for only afterwards, differ from those used by up to tenfold and lie nearer to ours, so these figures may overstate our errors up to twofold.", "series": ["Crystals in Cmcm with 4 In, 2 Pt and 2 X in the primitive cell: Hall coefficients", "Crystals in Cmcm with 2 Ca, 4 In and 2 X in the primitive cell: Hall coefficients"], "doubts": ["Some of these results are doubtful; see the notes after them."], "with_the_phonons'_scattering": "Its phonons weren't calculated, so its stability is unchecked too.", "Hall_coefficient_at_295_K_for_assumed_scattering_1e-10_m3_C": {"r²SCAN": {"equal_mean_free_paths": {"field along a": 0.397, "field along b": 2.48, "field along c": -2.1, "mean": 0.259}, "equal_relaxation_times": {"field along a": -0.01, "field along b": 2.18, "field along c": -0.03, "mean": 0.712}}, "PBEsol": {"equal_mean_free_paths": {"field along a": -0.529, "field along b": 2.34, "field along c": -1.66, "mean": 0.05}, "equal_relaxation_times": {"field along a": -0.94, "field along b": 1.79, "field along c": -0.169, "mean": 0.228}}, "LAK": {"equal_mean_free_paths": {"field along a": 0.517, "field along b": 2.5, "field along c": -2.13, "mean": 0.296}, "equal_relaxation_times": {"field along a": 0.062, "field along b": 2.13, "field along c": -0.26, "mean": 0.644}}, "HSE06": {"equal_mean_free_paths": {"field along a": 0.166, "field along b": 2.67, "field along c": -1.81, "mean": 0.342}, "equal_relaxation_times": {"field along a": 0.317, "field along b": 2.17, "field along c": 0.164, "mean": 0.885}}, "r²SCAN with spin–orbit coupling": {"equal_mean_free_paths": {"field along a": 1.14, "field along b": 2.46, "field along c": -2.85, "mean": 0.25}, "equal_relaxation_times": {"field along a": 0.501, "field along b": 2.48, "field along c": -0.588, "mean": 0.796}}}, "its_mean_for_equal_paths": {"sign": "It's within 0.05e-10 m³/C of zero in at least one method, so its sign is unsure.", "range_across_methods_1e-10_m3_C": 0.292, "as_percent_of_their_mean_size": 120.0}, "from_that_mean": {"r²SCAN": {"sign": "as of holes", "Hall_density_1e22_per_cm3": 24.1, "Hall_density_per_atom": 5.47, "Hall_mobility_for_each_nm_of_path_cm2_V_s": 0.167}, "LAK": {"sign": "as of holes", "Hall_density_1e22_per_cm3": 21.1, "Hall_density_per_atom": 4.78, "Hall_mobility_for_each_nm_of_path_cm2_V_s": 0.192}, "HSE06": {"sign": "as of holes", "Hall_density_1e22_per_cm3": 18.3, "Hall_density_per_atom": 4.14, "Hall_mobility_for_each_nm_of_path_cm2_V_s": 0.223}}, "by_band_in_r²SCAN_for_equal_paths": {"about": "The bands near the Fermi level, upwards in energy, but for those with next to no part. Two that a screw axis sticks together on a face of the zone count as one.", "bands": [{"percent_of_the_conductivity": 0.1, "part_of_the_mean_Hall_coefficient_1e-10_m3_C": 0.058}, {"percent_of_the_conductivity": 54.4, "part_of_the_mean_Hall_coefficient_1e-10_m3_C": 2.29}, {"percent_of_the_conductivity": 45.5, "part_of_the_mean_Hall_coefficient_1e-10_m3_C": -2.09}]}, "magnetoresistance": {"about": "The rise of the resistivity in a field, in % and to no finer than 0.001, for equal paths. It depends only on the field times the path. A mean is over fields and currents along x, y and z. These values have no lab check.", "transverse_mean": {"r²SCAN": {"100 T nm": 2.2, "1000 T nm": 49.0}, "PBEsol": {"100 T nm": 2.2, "1000 T nm": 49.0}, "LAK": {"100 T nm": 2.2, "1000 T nm": 49.0}, "HSE06": {"100 T nm": 2.4, "1000 T nm": 52.0}, "r²SCAN with spin–orbit coupling": {"100 T nm": 2.8, "1000 T nm": 66.0}}, "longitudinal_mean": {"r²SCAN": {"100 T nm": 0.96, "1000 T nm": 21.0}, "PBEsol": {"100 T nm": 0.95, "1000 T nm": 21.0}, "LAK": {"100 T nm": 0.93, "1000 T nm": 21.0}, "HSE06": {"100 T nm": 1.0, "1000 T nm": 22.0}, "r²SCAN with spin–orbit coupling": {"100 T nm": 0.85, "1000 T nm": 16.0}}, "in_r²SCAN_at_100_T_nm": {"field along x": {"current along x": 0.43, "current along y": 2.6, "current along z": 2.2}, "field along y": {"current along x": 0.96, "current along y": 1.3, "current along z": 3.6}, "field along z": {"current along x": 0.95, "current along y": 2.8, "current along z": 1.1}}}, "Fermi_surface": {"r²SCAN": {"rho_lambda_1e-16_ohm_m2": {"along a": 15.3, "along b": 22.3, "along c": 12.1, "mean": 15.5}, "mean_speed_1e5_m_s": 7.64, "ballistic_conductance_1e15_S_m2": {"(001)": 0.56, "(100)": 0.497, "(010)": 0.36, "(110)": 0.482, "(101)": 0.504, "(011)": 0.522, "(111)": 0.49}}, "PBEsol": {"rho_lambda_1e-16_ohm_m2": {"along a": 15.1, "along b": 21.0, "along c": 12.3, "mean": 15.4}, "mean_speed_1e5_m_s": 7.21, "ballistic_conductance_1e15_S_m2": {"(001)": 0.555, "(100)": 0.502, "(010)": 0.373, "(110)": 0.489, "(101)": 0.507, "(011)": 0.525, "(111)": 0.495}}, "LAK": {"rho_lambda_1e-16_ohm_m2": {"along a": 15.1, "along b": 22.0, "along c": 12.1, "mean": 15.5}, "mean_speed_1e5_m_s": 7.79, "ballistic_conductance_1e15_S_m2": {"(001)": 0.559, "(100)": 0.5, "(010)": 0.363, "(110)": 0.485, "(101)": 0.507, "(011)": 0.523, "(111)": 0.493}}, "HSE06": {"rho_lambda_1e-16_ohm_m2": {"along a": 15.1, "along b": 21.7, "along c": 12.0, "mean": 15.3}, "mean_speed_1e5_m_s": 8.71, "ballistic_conductance_1e15_S_m2": {"(001)": 0.567, "(100)": 0.5, "(010)": 0.369, "(110)": 0.487, "(101)": 0.51, "(011)": 0.528, "(111)": 0.497}}, "r²SCAN with spin–orbit coupling": {"rho_lambda_1e-16_ohm_m2": {"along a": 15.2, "along b": 24.1, "along c": 14.0, "mean": 16.8}, "mean_speed_1e5_m_s": 7.11, "ballistic_conductance_1e15_S_m2": {"(001)": 0.496, "(100)": 0.484, "(010)": 0.338, "(110)": 0.464, "(101)": 0.483, "(011)": 0.466, "(111)": 0.466}}}, "at_0_K": {"Hall_coefficient_1e-10_m3_C": {"r²SCAN": {"equal_mean_free_paths": {"field along a": 1.03, "field along b": 2.64, "field along c": -2.37, "mean": 0.435}, "equal_relaxation_times": {"field along a": 0.169, "field along b": 2.23, "field along c": -0.091, "mean": 0.771}}}, "largest_change_of_a_component_with_finer_meshes_and_sheets_in_r²SCAN": {"equal_mean_free_paths": {"1e-10_m3_C": 0.006, "percent_of_the_largest_component": 0.2}, "equal_relaxation_times": {"1e-10_m3_C": 0.002, "percent_of_the_largest_component": 0.1}}}, "second_code": {"method": "VASP 6.6.1's PBEsol bands on the same structure, interpolated by BoltzTraP2 and summed at 295 K by our own code. That interpolation converges slowly where bands cross, so its values on a coarser mesh are given too.", "Hall_coefficient_1e-10_m3_C_from_4788_distinct_k_points": {"equal_mean_free_paths": {"field along a": -1.01, "field along b": 2.47, "field along c": -1.51, "mean": -0.017}, "equal_relaxation_times": {"field along a": -1.1, "field along b": 1.82, "field along c": -0.195, "mean": 0.176}}, "Hall_coefficient_1e-10_m3_C_from_2240_distinct_k_points": {"equal_mean_free_paths": {"field along a": -1.38, "field along b": 2.21, "field along c": -1.5, "mean": -0.225}, "equal_relaxation_times": {"field along a": -2.04, "field along b": 1.09, "field along c": -0.345, "mean": -0.433}}, "largest_difference_from_dft's_PBEsol_as_percent_of_its_largest_component": {"equal_mean_free_paths": 21.0, "equal_relaxation_times": 9.0}}, "copper_calculated_likewise": {"Hall_coefficient_at_295_K_1e-10_m3_C": {"with_the_phonons'_scattering": {"r²SCAN": -0.399, "PBEsol": -0.389, "RPBE": -0.477}, "equal_mean_free_paths": {"r²SCAN": -0.357, "PBEsol": -0.358, "LAK": -0.35, "HSE06": -0.375}, "equal_relaxation_times": {"r²SCAN": -0.452, "PBEsol": -0.453, "LAK": -0.444, "HSE06": -0.472}}, "transverse_magnetoresistance_at_100_T_nm_percent": {"r²SCAN": 0.027, "PBEsol": 0.027, "LAK": 0.027, "HSE06": 0.028}}, "structure_in_r²SCAN": {"conventional_cell": {"lengths_A": [4.4225, 10.4712, 7.8377], "angles_deg": [90.0, 90.0, 90.0]}, "primitive_vectors_A": [[2.2113, -5.2356, 0.0], [2.2113, 5.2356, 0.0], [0.0, 0.0, 7.8377]], "fractional_sites": [["Ca", 0.9329, 0.0671, 0.25], ["Ca", 0.0671, 0.9329, 0.75], ["Pt", 0.2169, 0.7831, 0.25], ["Pt", 0.7831, 0.2169, 0.75], ["In", 0.6446, 0.3554, 0.052], ["In", 0.3554, 0.6446, 0.552], ["In", 0.6446, 0.3554, 0.448], ["In", 0.3554, 0.6446, 0.948]]}, "notes_on_the_results": {"doubts": ["In HSE06 the program warned of a possible lower state, with a gap or unpaired spins, though true metals can get that warning too. None was searched for.", "In r²SCAN its bands' parts of the mean Hall coefficient for equal paths nearly cancel, so unequal scattering could change even its sign."]}, "run_times": ["r²SCAN relaxation of the crystal, with a search for lower electronic states, in our DFT code (8 atoms): 255 s on 32 vCPUs (Intel Xeon).", "r²SCAN Fermi sheets at 295 K, with their orbits in a magnetic field, in our DFT code, in which at least one calculation stopped for want of memory: 68 s on 16 vCPUs (Intel Xeon).", "r²SCAN Fermi sheets at 295 K, with their orbits in a magnetic field, in our DFT code (8 atoms): 97 s on 16 vCPUs (AMD EPYC).", "r²SCAN Fermi sheets at 0 K, with their orbits in a magnetic field, in our DFT code, 2 runs (8 atoms): 50 to 286 s each on 16 vCPUs (AMD EPYC, Intel Xeon).", "PBEsol Fermi sheets at 295 K, with their orbits in a magnetic field, in our DFT code, in which at least one calculation stopped for want of memory: 46 s on 16 vCPUs (AMD EPYC).", "PBEsol Fermi sheets at 295 K, with their orbits in a magnetic field, in our DFT code (8 atoms): 40 s on 16 vCPUs (AMD EPYC).", "LAK Fermi sheets at 295 K, with their orbits in a magnetic field, in our DFT code, in which at least one calculation stopped for want of memory: 102 s on 16 vCPUs (Intel Xeon).", "LAK Fermi sheets at 295 K, with their orbits in a magnetic field, in our DFT code (8 atoms): 162 s on 16 vCPUs (Intel Xeon).", "HSE06 Fermi sheets at 295 K, with their orbits in a magnetic field, in our DFT code, in which at least one calculation stopped for want of memory: 87 s on 16 vCPUs (Intel Xeon).", "HSE06 Fermi sheets at 295 K, with their orbits in a magnetic field, in our DFT code (8 atoms): 82 s on 16 vCPUs (AMD EPYC).", "r²SCAN with spin–orbit coupling Fermi sheets at 295 K, with their orbits in a magnetic field, in our DFT code, in which at least one calculation stopped for want of memory: 556 s on 16 vCPUs (Intel Xeon).", "r²SCAN with spin–orbit coupling Fermi sheets at 295 K, with their orbits in a magnetic field, in our DFT code (8 atoms): 103 s on 16 vCPUs (AMD EPYC).", "r²SCAN Fermi sheets at 295 K, for the sum over their triangles, in our DFT code (8 atoms): 317 s on 16 vCPUs (AMD EPYC).", "PBEsol Fermi sheets at 295 K, for the sum over their triangles, in our DFT code (8 atoms): 43 s on 16 vCPUs (AMD EPYC).", "LAK Fermi sheets at 295 K, for the sum over their triangles, in our DFT code (8 atoms): 39 s on 16 vCPUs (AMD EPYC).", "HSE06 Fermi sheets at 295 K, for the sum over their triangles, in our DFT code (8 atoms): 73 s on 16 vCPUs (AMD EPYC).", "r²SCAN with spin–orbit coupling Fermi sheets at 295 K, for the sum over their triangles, in our DFT code (8 atoms): 148 s on 16 vCPUs (AMD EPYC)."]}